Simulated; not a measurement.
{"material": "amorphous Si₃₆Al₃₅Y₂₉ oxide", "nominal_atomic_percent": {"Al": 13.06, "O": 62.69, "Si": 13.43, "Y": 10.82}, "how_its_cells_were_made": "The learned potential PET-MAD-S 1.6 cooled 6 melts of about 100 atoms (starting temperature 3600 to 4000 K) at 79 to 89 K/ps, with its pressure corrected to DFT's, to 45% of their starting temperature, and then to 300 K in a few ps. VASP, in r²SCAN+rVV10 without spin, then relaxed each glass's atoms and volume at 0 K. Springs kept the hot anions from pairing. So fast a quench leaves more disorder than a real glass has, and the composition may really crystallise or unmix.", "cells": 6, "density": {"method": "The volume that VASP's r²SCAN+rVV10 gave after the learned potential's quench.", "known_error": "It was 4% from the measured density (root mean square) in 45 oxide glasses and dense films.", "g_per_cm3": 3.54}, "thermal_conductivity": {"method": "Calculated by the harmonic theory of Allen and Feldman, in r²SCAN+rVV10 without spin, by our plane-wave PAW DFT code. That relaxed each cell's atoms again at its volume, to 0.003 eV/Å, and found its force constants by perturbation theory, at 500 eV and Γ. They were interpolated to 4×4×4 wavevectors, with the long-ranged forces of the Born charges. A mode's diffusivity sums its couplings to the others by the heat flux, and we gave that sum's delta function a Gaussian's standard deviation of 1.3 to 1.4 meV, which is four spacings of the lower half of the modes. The modes have Bose–Einstein statistics, and the structure is frozen at every temperature. Anharmonicity, the long free paths of sound waves, any electrons' heat and a film's interfaces are left out.", "known_error": "It usually reads low, and it failed its check on films. For about 55 bulk oxide glasses at room temperature, it gave a median 0.8 of the measured value, and 0.65 to 1.1 for eight in ten. About a quarter of those were measured as diffusivities, which we multiplied by our own heat capacities. For 19 oxide and nitride films the median was 0.8 too, but that range was 0.5 to 1.6, and it predicted the changes between one laboratory's films no better than assuming none. In–Zn and In–Ga–Zn oxides read 0.45 to 0.75, and no oxide of Hf or Zr could be checked. Other temperatures are nearly unchecked, and the cold values can be much lower still, as Si₃N₄'s was at 100 K.", "numerical_tests": "In tests on three to fourteen oxide cells each, other k-points, a higher cutoff or HSE06 moved the value at 300 K by under 2%. Twice the atoms moved Al₂O₃'s by 2%, and SiO₂'s by −1 ± 8%. VASP's force constants, with our own sum, agreed within 3% in two cells.", "at_300_k_w_per_m_k": 0.893, "its_standard_error_over_the_cells": 0.02, "by_cell_at_300_k_w_per_m_k": {"1": 0.914, "2": 0.874, "3": 0.896, "4": 0.825, "5": 0.907, "6": 0.94}, "thermal_diffusivity_at_300_k_mm2_per_s": 0.412, "by_temperature_w_per_m_k": {"100 K": 0.434, "150 K": 0.612, "200 K": 0.738, "250 K": 0.828, "300 K": 0.893, "400 K": 0.978, "500 K": 1.03, "600 K": 1.06}}, "minimum_thermal_conductivity": {"method": "Cahill and Pohl's formula, for comparison, with the speeds of sound from Voigt's averages of VASP's r²SCAN+rVV10 elastic constants. For those a learned potential proposed how the ions follow a strain.", "known_error": "For about 75 oxides and nitrides, the value at 300 K was a median 1.0 times the measured one, and 0.7 to 1.6 for eight in ten. Such cells' Young's moduli average about a fifth under the measured ones, so the speeds are probably a tenth low.", "longitudinal_and_transverse_speeds_km_per_s": [6.22, 3.43], "at_300_k_w_per_m_k": 1.1, "at_high_temperature_w_per_m_k": 1.3}, "thermodynamics": {"method": "Our harmonic sums over the same r²SCAN+rVV10 modes of our DFT code, at constant volume.", "known_error": "They weren't checked against measurements. They leave out anharmonicity, expansion, the glass transition and the configurational entropy.", "heat_capacity_j_per_g_k": {"100 K": 0.224, "150 K": 0.353, "200 K": 0.46, "250 K": 0.545, "300 K": 0.613, "400 K": 0.71, "500 K": 0.771, "600 K": 0.811}, "vibrational_entropy_at_300_k_j_per_k_and_mole_of_atoms": 15.8, "zero_point_energy_mev_per_atom": 88.0}, "vibrations": {"method": "Our sums over the same harmonic r²SCAN+rVV10 modes and Allen–Feldman diffusivities of our DFT code, with the cells pooled. A participation ratio is 1 where all atoms share a mode's energy equally.", "known_error": "They weren't checked against measurements. In four cells of various glasses, VASP's wavenumbers agreed within about 5 cm⁻¹ (root mean square). So small a cell describes the lowest band poorly, and overstates a localised mode's participation ratio.", "columns": ["per cent of the modes", "their mean diffusivity in mm²/s", "per cent of the conductivity at 300 K", "their mean participation ratio at Γ", "per cent of the infrared intensity at Γ, by the Born charges of every cell"], "by_wavenumber_per_cm": {"0 to 100": [5.5, 0.787, 15.7, 0.23, 0.7], "100 to 200": [15.0, 0.547, 28.7, 0.37, 3.6], "200 to 300": [14.5, 0.44, 20.8, 0.45, 6.4], "300 to 400": [13.5, 0.352, 13.9, 0.44, 8.6], "400 to 500": [12.0, 0.311, 9.5, 0.42, 12.0], "500 to 600": [8.8, 0.274, 5.1, 0.34, 9.1], "600 to 700": [7.1, 0.233, 2.9, 0.26, 8.3], "700 to 800": [5.5, 0.151, 1.2, 0.19, 9.3], "800 to 900": [5.3, 0.118, 0.7, 0.11, 12.2], "900 to 1000": [6.6, 0.154, 0.8, 0.13, 15.0], "1000 to 1100": [4.9, 0.186, 0.6, 0.12, 11.3], "1100 to 1200": [1.4, 0.152, 0.1, 0.04, 3.4], "1200 to 1300": [0.1, 0.075, 0.0, 0.02, 0.2]}}, "dielectric_response": {"method": "Perturbation theory in r²SCAN+rVV10 by our DFT code, on a shifted 2×2×2 mesh, with the ions' part from the harmonic modes at Γ. One soft mode can dominate that part in a cell, so these are medians over every cell.", "known_error": "These weren't themselves checked against measurements. In 356 oxide cells both constants were a median 2% above those of a method in VASP, whose static constant erred by about 25% against measured oxides. That one was 1.6 to 1.8 times too high for five of nine films with much La or Zr, and only 0.4 to 0.6 of the four highest measured constants, those of Nb₂O₅, SrTa₂O₆, LaLuO₃ and a bismuth borate.", "electronic_dielectric_constant": 2.89, "static_dielectric_constant": 9.28, "mean_born_charges_e": {"Al": 2.76, "O": -1.88, "Si": 3.18, "Y": 3.62}}, "run_times": ["r²SCAN+rVV10 relaxation, perturbation theory with a field and Allen–Feldman sums in our DFT code, 6 runs (99 to 102 atoms): 403 to 514 s each on 16 vCPUs (AMD EPYC)."]}